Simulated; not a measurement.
{"formula": "ZnWN2", "space_group": "P6_3/mmc", "property": "elastic stiffness", "method": {"name": "r²SCAN, from the stresses under strains of about 1% with the atoms relaxed, at 0 K", "program": "dft", "known_error": "In our tests of r²SCAN on semiconductors and insulators without moments, the bulk modulus was typically 6% from the measured one (167 crystals), and the shear modulus 4%, mostly too high (57)."}, "notes": ["The constants are the independent ones, in Voigt's notation, with x along a and y in the plane of a and b.", "The first three moduli are a polycrystal's, as Hill's means of Reuss's and Voigt's bounds, and they give the sound speeds and the Debye temperature. The hydrostatic bulk modulus is a single crystal's, in the limit of zero pressure. The minimum conductivity is Cahill's estimate of what vibrations alone would carry in the same solid fully disordered, at high temperature, and isn't the crystal's.", "An elastically stable crystal can still have unstable vibrations.", "The values leave out spin–orbit coupling."], "caution": "The crystal's structure or ground state is in some doubt; see the notes after the results.", "structure": {"cell": {"a": 2.904, "c": 10.768}, "sites": [["Zn", "2a", 0, 0, 0], ["W", "2c", "1/3", "2/3", 0.25], ["N", "4f", "1/3", "2/3", 0.6294]], "relaxed_in": "r²SCAN", "starting_structure": "a calculated one from the Open Quantum Materials Database"}, "values": {"bulk_modulus_GPa": 289, "shear_modulus_GPa": 126, "young_modulus_GPa": 330, "poisson_ratio": 0.31, "elastically_stable": true, "elastic_constants_GPa": {"C11": 581, "C12": 210, "C13": 131, "C33": 514, "C44": 65.1}, "density_g_per_cm3": 11.7, "hydrostatic_bulk_modulus_GPa": 287, "bulk_modulus_bounds_GPa": [287, 291], "shear_modulus_bounds_GPa": [108, 144], "universal_anisotropy_index": 1.6, "bulk_over_shear_modulus": 2.3, "young_moduli_along_x_y_z_GPa": [491, 491, 471], "linear_compressibilities_along_x_y_z_per_TPa": [1.03, 1.03, 1.42], "longitudinal_sound_speed_km_per_s": 6.25, "transverse_sound_speed_km_per_s": 3.28, "mean_sound_speed_km_per_s": 3.67, "debye_temperature_K": 510, "minimum_lattice_thermal_conductivity_W_per_m_K": 1.6}, "ground_state": {"method": "r²SCAN", "program": "dft", "energy_above_hull_meV_per_atom": 35, "magnetic_order": "none"}, "notes_on_the_results": {"notes": ["The remaining notes are on the crystal's structure and ground state.", "Another structure of this formula, one built by analogy with a form of ZnMoN₂, in space group P6_3mc, lies 24 meV per atom below the crystal.", "In r²SCAN, a gap as narrow as this crystal's is often half the real one, or less."]}, "run_times": {"this_property": ["r²SCAN relaxation in a fixed cell for the elastic constants, 3 runs (8 atoms, 784 k-points): from 8 s (1 step) to 13 s (3 steps) on 4 vCPUs (AMD EPYC), summing to 33 s.", "r²SCAN relaxation in a fixed cell for the elastic constants, 2 runs (8 atoms, 784 k-points, 4 steps): 11 to 13 s each on 16 vCPUs (AMD EPYC).", "Together these used 8.6 vCPU-minutes."]}}